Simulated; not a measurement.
{"step": "MoH* + H* → Mo* + H2*", "face": "Mo(110)", "about": "Part of a network of reactions for the thermal atomic layer deposition of Mo on itself. The slab was cut from the crystal at rev-vdW-DF2's lattice (a = 3.149 Å), and is 6.7 Å thick, with its lowest 50% of atoms held. In rev-vdW-DF2's tests of this slab with Cl, CO and an adatom, a finer k-mesh than the energies' moved an energy of adsorption by up to 0.03 eV (1.5%), a wider cell (where the site was the same) by 0.02 eV (0.8%), and more held layers by 0.02 eV (0.9%), where the percentages are of those energies' mean size. ", "method": "Plane-wave PAW DFT in our DFT code. rev-vdW-DF2 made the structures and vibrations, from starts that learned potentials proposed, and r²SCAN+rVV10, optB88-vdW and RPBE are single points on those structures. optB88-vdW is close kin to rev-vdW-DF2, so their agreement shows little, and RPBE has no dispersion, so it binds large fragments too weakly. A star marks what is adsorbed. Each fragment is alone in its cell on a clean face, where a film that grows is crowded and rough. Energies are electronic, with no zero-point energy unless they say so. The slab is Mo64, with its lowest 32 atoms held, in a cell of 1.12 nm² by 25 Å, with a dipole correction. Its k-mesh is 2×2 shifted for structures and 3×3 for energies, which are extrapolated from a Gaussian smearing of 0.2 eV. Each energy had a search for lower electronic states. rev-vdW-DF2's also tested for a magnet, and the other methods have spin only where it found one. Wavenumbers are with the slab held still, so by the reduced mass the stretch of a bond to one of its atoms is too low, by up to about half where that atom is much the lighter. Reactants and products are each at their lowest found, and apart, from runs that aren't among those timed here. For a metal complex that any cycle doses, a whole silane, H2, O2, O3 and N2O, that is only among the forms in which it lands from the gas. Atoms count as bonded within 1.22 times the sum of their covalent radii plus 0.1 Å, and hollows of different stacking aren't told apart.", "search": "The learned potential PET-MAD began 36 scans and 80 guesses with the bonds half made, and refined the lowest, which it also tried at 24 other places. Another learned potential climbed from 32 copies of the lowest tops. DFT tried 1 of the lowest paths, and a lower one may exist. Moves between sites and conformers are taken to be faster than the step. One calculator jumped between all these structures, which is the likely cause of any warning on its trajectory's energy.", "known_errors": ["Against 15 barriers of small molecules on Ru, Rh, Ir and NiAl, derived from measurements (three are those of functionals that match molecular beams, one of them RPBE), the mean absolute error was 0.41 eV (46% of the mean size) in rev-vdW-DF2, 0.50 (55%) in r²SCAN+rVV10, 0.35 (39%) in optB88-vdW and 0.16 (18%) in RPBE. On average rev-vdW-DF2 put the 7 from the gas 0.56 eV (77%) too low, the 5 splittings on the surface 0.29 eV (31%) too low and the 3 recombinations 0.28 eV (22%) too high. In rev-vdW-DF2, 29 differences between them of over 0.2 eV (0.87 on average) were 58% off, and 86% had the right sign. So rev-vdW-DF2 missed our pass mark (0.2 eV and 25%, with differences under 50% off and 85% right in sign). RPBE met it. Trends between faces are barely tested. No measured case had a halogen, a precursor or a large ligand, or was on Mo or a silicide.", "In all 26 whole reactions that were checked against tabulated enthalpies (of metal halides, carbonyls and RuO₄), all four methods put the way from the gaseous precursor to the film too far uphill, by a mean 1.6 to 1.9 eV a molecule (47% to 57% of the mean size). Their spread doesn't show this error, and how it's shared among the steps is unknown.", "A random 162 steps were searched again on PET-MAD alone, about three times as hard and from another seed. In rev-vdW-DF2 its top was over 0.1 eV lower (about 14% of a typical barrier) in 24, and that much higher in 11. Only 10 of the lower ones were converged saddles that lead to the products, and those were at most 0.5 eV lower.", "As a test of the program alone, VASP made r²SCAN+rVV10 single points on the same structures for 1099 steps of smaller fragments without spin. Its barriers differed from our DFT code's by a mean 0.004 eV (0.6% of their mean size), and by at most 0.03."], "outcome": "On the lowest proposed path DFT couldn't converge this step's saddle, so the barrier is only an estimate, which may be too high or too low. The top is no stationary point: DFT relaxed it with its reacting coordinates held where PET-MAD's path was highest, and with springs on any other bond within the adsorbate that was about to part. ", "reaction_energy_eV": {"rev-vdW-DF2": 0.84, "r²SCAN+rVV10": 0.96, "optB88-vdW": 0.81, "RPBE": 0.79, "range": "0.17 eV, 20% of their mean size (0.15 eV without RPBE)", "signs": "agree"}, "in_rev-vdW-DF2": {"apart": {"MoH*": "Mo to 4 Mo; H to 2 Mo", "H*": "H to 3 Mo", "Mo*": "Mo to 4 Mo", "H2*": "H to 1 Mo (×2)"}, "at_the_top": {"bonds_to_the_slab_Å": {"Mo1–Mo(s)": [2.38, 2.39, 2.73, 2.93], "H2–Mo(s)": [1.84], "H3–Mo(s)": [1.84]}, "own_bonds_Å": {"H2–H3": 0.97}, "bader_charge_e": -0.38, "bader_charges_e": {"Mo1": -0.1, "H2": -0.14, "H3": -0.14}, "work_function_eV": {"clean": 4.84, "with_it": 4.43}, "d_band_centre_of_the_bonded_atoms_when_clean_eV": -0.21, "largest_move_of_a_slab_atom_Å": 0.1, "wavenumbers_cm-1": "294i 49 102 135 234 399 682 1649 1773", "structure_Å": "Mo1 0.00 0.00 1.81; H2 -3.11 -1.04 1.77; H3 -3.76 -0.32 1.67; Mo(s) -1.02 -1.23 0.05; Mo(s) -1.90 1.37 0.06; Mo(s) 1.72 -1.25 0.10; Mo(s) 0.81 1.35 0.02; Mo(s) -3.75 -1.19 0.05"}}, "run_times": ["a search for a fragment's poses with the learned potential PET-MAD (66 atoms): 125 s on 16 vCPUs (AMD EPYC).", "a search for a step's saddles with the learned potential PET-MAD (67 atoms): 1,761 s on 16 vCPUs (AMD EPYC).", "rev-vdW-DF2 search for a saddle and its ends in our DFT code, with the learned potential PET-MAD choosing the steps, 2 runs (67 atoms): 748 to 2,572 s each on 16 vCPUs (AMD EPYC).", "rev-vdW-DF2 relaxation of a slab in our DFT code (64 atoms): 29 s on 16 vCPUs (AMD EPYC).", "rev-vdW-DF2 single point on a slab in our DFT code, with a search for lower electronic states, 3 runs (64 to 67 atoms): 20 to 487 s each on 16 vCPUs (AMD EPYC).", "r²SCAN+rVV10 single point on a slab in our DFT code, with a search for lower electronic states, 2 runs (64 to 67 atoms): 166 to 173 s each on 16 vCPUs (AMD EPYC).", "optB88-vdW single point on a slab in our DFT code, with a search for lower electronic states, 2 runs (64 to 67 atoms): 41 to 53 s each on 16 vCPUs (AMD EPYC).", "RPBE single point on a slab in our DFT code, with a search for lower electronic states, 2 runs (64 to 67 atoms): 45 to 52 s each on 16 vCPUs (AMD EPYC).", "searches for saddles and their ends with a learned potential, and not DFT (67 atoms): 12 s on one shared H100.", "rev-vdW-DF2 force constants of an adsorbate by finite differences in our DFT code (67 atoms): 341 s on 16 vCPUs (AMD EPYC)."]}